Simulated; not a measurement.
{"formula": "Zn2Ge2As3P", "space_group": "C2", "property": "point defect", "of": {"defect": "O on As's site", "site": ["As", "2a", 0, 0.7392, 0]}, "method": {"name": "HSE06 supercell at one k-point, with the atoms held where r²SCAN left them after a search in PBEsol, and corrected for its size", "program": "VASP 6.6.1, with our DFT code for the band gap and the permittivities, and pydefect 0.10.1 for the correction", "known_error": "Twenty donors' levels were 0.13 eV from measured ones on average, but the eight deeper than 0.1 eV were 0.3 off and the worst 1.2."}, "notes": ["Charges from +1 to −1 were calculated, in a supercell of 48 atoms whose images lie 10.5 Å apart. There, at one mean-value k-point, away from Γ, VASP relaxed nine defect structures with PBEsol, and then, with r²SCAN, the best at each charge that the defect held. A relaxation stops, often at its first step in the second functional, once it is predicted to gain under 4 meV more in the first or 8 meV in the second, and that gain is counted. One that runs out of steps may have up to 50 meV left. The size correction (after Kumagai and Oba) uses a static permittivity of 14.0 to 14.5 by axis. Of two sites it is on the one that is lowest at a charge of +1, by 0.06 eV in PBEsol. Its other charges were started only there, and on another site its levels may differ.", "Only the nearest neighbours are listed, so longer bonds may be left out."], "values": {"host_band_gap_eV": 1.35, "stable_charges": [1, -1], "transition_levels": [{"charges": "+1/-1", "above_valence_band_eV": 0.67, "below_conduction_band_eV": 0.68}]}, "structure": {"cell": {"a": 12.393, "b": 5.625, "c": 5.605, "beta": 116.63}, "sites": [["Zn", "4c", 0.1208, 0, 0.8612], ["Ge", "4c", 0.1236, 0.4862, 0.3786], ["As", "2a", 0, 0.7392, 0], ["As", "4c", 0.2499, 0.2404, 0.2488], ["P", "2b", 0, 0.2484, 0.5]], "relaxed_in": "r²SCAN", "starting_structure": "a calculated one from the Open Quantum Materials Database"}, "ground_state": {"method": "r²SCAN", "program": "our DFT code", "energy_above_hull_meV_per_atom": 3, "magnetic_order": "none"}, "notes_on_the_results": {"notes": ["VASP then ran HSE06 on three of the defect's structures and on the perfect cell, with the atoms held. Those are the states that were stable in r²SCAN or might become so, and the hybrid hasn't tested any other charge. The valence-band top is the perfect cell's highest level, moved by r²SCAN's step from its k-point to the true top, and the gap of 1.4 eV is HSE06's by our DFT code.", "As the Fermi level rises through the gap, the defect's charge goes from +1 to −1. (+1/−1) lies 0.67 eV above the valence-band top and 0.68 eV below the conduction-band bottom. It takes more than one electron at once (negative U), and there the charge 0 lies 0.13 eV higher.", "Counting from the valence-band top, the study from r²SCAN's energies, in the same gap, has (+1/−1) at 0.57 eV.", "At a charge of +1, it has 2 Ge at 1.88 Å, where As had 2 Ge at 2.44 Å and 2 Zn at 2.46 Å, and lies 0.7 Å off the site. At a charge of −1, it has 1 Ge at 1.84 Å and 2 Zn at 2.03 to 2.09 Å, where As had 2 Ge at 2.44 Å and 2 Zn at 2.46 Å, and lies 0.8 Å off the site.", "The remaining notes are on the crystal's structure and ground state.", "At its size, the gap in r²SCAN is typically 20 to 40% too narrow, by our tests, and can be under half the real one."]}, "run_times": {"this_property": ["Our DFT code, r²SCAN single point (8 atoms, 48 k-points): 7 s on 4 vCPUs (AMD EPYC).", "Our DFT code, HSE06 single point with band energies (8 atoms, 5×5×5 k-mesh, bands at 3 k-points): 2.2 min on 16 vCPUs (AMD EPYC).", "Our DFT code, r²SCAN single point with band energies (8 atoms, 5×5×5 k-mesh, bands at 4 k-points): 10 s on 4 vCPUs (AMD EPYC).", "Our DFT code, r²SCAN DFPT Γ-point phonons, permittivity and Born charges with their ground state (8 atoms, 128 k-points, 432-point k-mesh for the density and further k-points of its own for the field's response): 2.5 min on 16 vCPUs (AMD EPYC).", "pydefect, finite-size charge corrections, 10 runs: 2 to 3 s each on 4 vCPUs, summing to 23 s.", "Its runs, timed or not, include those on the perfect crystal, and the semilocal search for the defect's structures."]}}